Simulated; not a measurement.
{"formula": "LaCeMg2Hg4", "space_group": "R-3m", "property": "plasma frequency and Fermi velocity", "method": {"name": "r²SCAN", "program": "The DFT code and BoltzTraP2 26.3.1", "known_error": "In our tests on 28 metals, its plasma frequencies missed the measured ones by 13% in the median and were mostly too high, most of all in the magnets Fe and FeSn, at 1.7 and 2.6 times the measured."}, "notes": ["The sums over the Fermi surface are at 300 K, without spin–orbit coupling. The plasma frequency is Drude's, unscreened. All electrons are taken to have one mean free path λ, which isn't calculated. Correlations that make electrons heavier are left out.", "These are the figures of the magnetic order that is given, and can change much with that order.", "Where Ce's 4f states lie at the Fermi level, their correlation can make the real velocity and plasma frequency far lower.", "The remaining notes are on the crystal's structure and ground state.", "r²SCAN leaves the 4f electron of trivalent Ce at the Fermi level, which can make an insulator a metal. A partly filled 4f shell has several states in r²SCAN, and a calculation can end in one that is up to 0.1 eV per atom above the lowest.", "r²SCAN can give a metal moments that are too large, or that the real one lacks, and can choose the wrong order."], "caution": "Some of these results are doubtful; see the notes after them.", "structure": {"cell": {"a": 5.201, "c": 25.519}, "sites": [["La", "3a", 0, 0, 0], ["Ce", "3b", 0, 0, 0.5], ["Mg", "6c", 0, 0, 0.2495], ["Hg", "6c", 0, 0, 0.1261], ["Hg", "6c", 0, 0, 0.3762]], "relaxed_in": "r²SCAN", "starting_structure": "a calculated one from the Alexandria database"}, "values": {"plasma_frequency_eV": 4.69, "rms_fermi_velocity_1e5_m_per_s": 6.85, "resistivity_times_mean_free_path_1e-16_ohm_m2": 15.8, "lowest_plasma_frequency_eV": 4.67, "highest_plasma_frequency_eV": 4.69, "resistivity_times_mean_free_path_along_best_axis_1e-16_ohm_m2": 15.8, "resistivity_times_mean_free_path_along_worst_axis_1e-16_ohm_m2": 15.9}, "ground_state": {"method": "r²SCAN", "program": "dft", "energy_above_hull_meV_per_atom": 0, "magnetic_order": "antiferromagnetic", "kind_of_order_is_decided_in_this_method": false}, "notes_on_the_results": {"notes": ["The plasma frequency is 4.69 eV in the ab plane and 4.67 along c, with a root mean square of 4.69. On their own k-mesh, these sums have 0.45 states per eV and atom at the Fermi level.", "The resistivity times λ is 15.8 × 10⁻¹⁶ Ω m² in the ab plane and 15.9 along c, with a harmonic mean of 15.8.", "A check of the slopes at some points suggests that the interpolation makes the plasma frequency about 4% too low.", "The remaining notes are on the crystal's structure and ground state.", "The magnetic order is undecided, since the lowest states are too close to rank with confidence."]}, "run_times": {"this_property": ["r²SCAN single point with band energies, 43 runs (16 atoms, 250 k-points, spin-polarised): from 26 s (bands at 63 k-points) to 2.5 min (bands at 891 k-points) on 16 vCPUs (AMD EPYC), summing to 69 min.", "BoltzTraP2, band interpolation and Boltzmann transport, 5 runs (16 atoms): from 6 s (16 bands, 63 irreducible k-points) to 44 s (20 bands, 2,869 irreducible k-points) on 4 vCPUs (AMD EPYC), summing to 74 s.", "BoltzTraP2, band interpolation and Boltzmann transport, 2 runs (16 atoms, 20 bands): 2.5 min (7,826 irreducible k-points) and 14 min (16,930 irreducible k-points) on 32 vCPUs.", "Together these used 27 vCPU-hours."]}}